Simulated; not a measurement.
{"step": "CH2C(N)CHO* → CH2C(N)CO* + H*", "face": "Cu(111)", "about": "Part of a network of reactions for the thermal atomic layer deposition of Cu on itself. The slab was cut from the crystal at rev-vdW-DF2's lattice (a = 3.608 Å), and is 6.2 Å thick, with its lowest 50% of atoms held. In rev-vdW-DF2's tests of this slab with Cl, CO and an adatom, a finer k-mesh than the energies' moved an energy of adsorption by up to 0.02 eV (1.4%), a wider cell (where the site was the same) by 0.03 eV (2.2%), and more held layers by 0.04 eV (3.0%), where the percentages are of those energies' mean size.", "method": "Plane-wave PAW DFT in our DFT code. rev-vdW-DF2 made the structures and vibrations, from starts that learned potentials proposed, and r²SCAN+rVV10, optB88-vdW and RPBE are single points on those structures. optB88-vdW is close kin to rev-vdW-DF2, so their agreement shows little, and RPBE has no dispersion, so it binds large fragments too weakly. A star marks what is adsorbed. Each fragment is alone in its cell on a clean face, where a film that grows is crowded and rough. Energies are electronic, with no zero-point energy unless they say so. The slab is Cu64, with its lowest 32 atoms held, in a cell of 0.90 nm² by 25 Å, with a dipole correction. Its k-mesh is 2×2 shifted for structures and 4×4 shifted for energies, which are extrapolated from a Gaussian smearing of 0.2 eV. Each energy had a search for lower electronic states. rev-vdW-DF2's also tested for a magnet, and the other methods have spin only where it found one. Wavenumbers are with the slab held still, so by the reduced mass the stretch of a bond to one of its atoms is too low, by up to about half where that atom is much the lighter. Reactants and products are each at their lowest found, and apart, from runs that aren't among those timed here. Atoms count as bonded within 1.22 times the sum of their covalent radii plus 0.1 Å, and hollows of different stacking aren't told apart.", "search": "The learned potential PET-MAD began 18 scans and 40 guesses with the bonds half made, and refined the lowest, which it also tried at 24 other places. Another learned potential climbed from 32 copies of the lowest tops. DFT tried 3 of the lowest paths, and a lower one may exist. Moves between sites and conformers are taken to be faster than the step. One calculator jumped between all these structures, which is the likely cause of any warning on its trajectory's energy.", "known_errors": ["Against 15 barriers of small molecules on Ru, Rh, Ir and NiAl, derived from measurements (three are those of functionals that match molecular beams, one of them RPBE), the mean absolute error was 0.41 eV (46% of the mean size) in rev-vdW-DF2, 0.50 (55%) in r²SCAN+rVV10, 0.35 (39%) in optB88-vdW and 0.16 (18%) in RPBE. On average rev-vdW-DF2 put the 7 from the gas 0.56 eV (77%) too low, the 5 splittings on the surface 0.29 eV (31%) too low and the 3 recombinations 0.28 eV (22%) too high. In rev-vdW-DF2, 29 differences between them of over 0.2 eV (0.87 on average) were 58% off, and 86% had the right sign. So rev-vdW-DF2 missed our pass mark (0.2 eV and 25%, with differences under 50% off and 85% right in sign). RPBE met it. Trends between faces are barely tested. No measured case had a halogen, a precursor or a large ligand, or was on Mo or a silicide.", "A random 162 steps were searched again on PET-MAD alone, about three times as hard and from another seed. In rev-vdW-DF2 its top was over 0.1 eV lower (about 14% of a typical barrier) in 24, and that much higher in 11. Only 10 of the lower ones were converged saddles that lead to the products, and those were at most 0.5 eV lower.", "As a test of the program alone, VASP made r²SCAN+rVV10 single points on the same structures for 1099 steps of smaller fragments without spin. Its barriers differed from our DFT code's by a mean 0.004 eV (0.6% of their mean size), and by at most 0.03."], "outcome": "The top is a saddle that was converged on DFT's forces, with a negative curvature along its mode. DFT relaxations from its two sides gave the structures before and after it. Those could stop at 0.05 eV/Å, so either may be a shelf and no true minimum.", "top_above_the_reactants_eV": {"rev-vdW-DF2": 1.25, "r²SCAN+rVV10": 1.13, "optB88-vdW": 1.39, "RPBE": 1.48, "range": "0.35 eV, 27% of their mean size (0.26 eV without RPBE)"}, "reaction_energy_eV": {"rev-vdW-DF2": 0.89, "r²SCAN+rVV10": 0.87, "optB88-vdW": 0.95, "RPBE": 0.88, "range": "0.08 eV, 9% of their mean size (0.08 eV without RPBE)", "signs": "agree"}, "rates": {"about": "By transition-state theory, at kT/h over the highest in free energy of the top and the two sides, with no tunnelling, diffusion or count of equivalent paths. Where two fragments meet, a constant is per site, and is to be multiplied by both coverages. The adsorbate's atoms vibrate harmonically on a rigid slab, with imaginary modes and those under 50 cm⁻¹ raised to that, which understates the entropy of what is loosely bound.", "°C": [200, 300, 400], "forward": {"rev-vdW-DF2_zero_point_change_to_the_top_eV": -0.22, "rev-vdW-DF2_prefactor_over_the_top_at_300_°C_per_s": "6.8e+12", "log10_rate_constant_per_s": {"rev-vdW-DF2": [1.8, 3.8, 5.2], "r²SCAN+rVV10": [3.1, 4.9, 6.1], "optB88-vdW": [0.3, 2.5, 4.1], "RPBE": [-0.7, 1.7, 3.5], "range": [3.8, 3.2, 2.6], "range_without_RPBE": [2.8, 2.4, 2.0]}}, "backward": {"rev-vdW-DF2_zero_point_change_to_the_top_eV": -0.05, "rev-vdW-DF2_prefactor_over_the_top_at_300_°C_per_s": "4.6e+12", "log10_rate_constant_per_s": {"rev-vdW-DF2": [9.3, 9.9, 10.3], "r²SCAN+rVV10": [10.4, 10.8, 11.1], "optB88-vdW": [8.4, 9.2, 9.7], "RPBE": [6.7, 7.7, 8.5], "range": [3.7, 3.1, 2.6], "range_without_RPBE": [2.0, 1.6, 1.4]}}}, "in_rev-vdW-DF2": {"apart": {"CH2C(N)CHO*": "N to 3 Cu; O to 1 Cu", "CH2C(N)CO*": "N to 3 Cu; C to 1 Cu", "H*": "H to 3 Cu"}, "along_the_path": {"before": {"eV_against_the_top_on_the_structures_mesh": -0.85, "parting_C6–H7_Å": 1.13, "bonded": "C to 1 Cu (×2); N to 3 Cu"}, "top": {"eV_against_the_top_on_the_structures_mesh": 0.0, "parting_C6–H7_Å": 1.64, "bonded": "C to 1 Cu (×3); N to 3 Cu; H to 1 Cu"}, "after": {"eV_against_the_top_on_the_structures_mesh": -0.14, "parting_C6–H7_Å": 2.33, "bonded": "C to 1 Cu (×3); N to 3 Cu; H to 3 Cu"}}, "at_the_top": {"bonds_to_the_slab_Å": {"C1–Cu(s)": [2.3], "C4–Cu(s)": [2.08], "N5–Cu(s)": [1.94, 1.94, 2.25], "C6–Cu(s)": [2.12], "H7–Cu(s)": [1.68]}, "own_bonds_Å": {"C1–H2": 1.09, "C1–H3": 1.09, "C1–C4": 1.43, "C4–N5": 1.32, "C4–C6": 1.56, "C6–O8": 1.19}, "bader_charge_e": -0.99, "bader_charges_e": {"C1": -0.16, "H2": 0.06, "H3": 0.06, "C4": 0.48, "N5": -1.12, "C6": 0.88, "H7": -0.13, "O8": -1.06}, "work_function_eV": {"clean": 5.02, "with_it": 5.06}, "d_band_centre_of_the_bonded_atoms_when_clean_eV": -2.44, "largest_move_of_a_slab_atom_Å": 0.19, "wavenumbers_cm-1": "724i 67 115 153 179 228 269 315 402 544 599 629 671 714 740 801 995 1123 1199 1364 1409 1746 3015 3112", "structure_Å": "C1 0.00 0.00 2.15; H2 0.31 -1.04 2.31; H3 0.57 0.76 2.69; C4 -1.38 0.24 1.90; N5 -2.25 -0.59 1.35; C6 -1.84 1.72 2.08; H7 -3.20 1.77 1.16; O8 -1.78 2.39 3.06; Cu(s) -0.66 0.18 -0.04; Cu(s) -2.08 -2.08 0.13; Cu(s) -3.53 0.16 0.09; Cu(s) -2.07 2.44 0.10"}}, "run_times": ["a search for a fragment's poses with the learned potential PET-MAD (72 atoms): 620 s on 16 vCPUs (AMD EPYC).", "a search for a step's saddles with the learned potential PET-MAD (72 atoms): 985 s on 16 vCPUs (Intel Xeon).", "rev-vdW-DF2 search for a saddle and its ends in our DFT code, with the learned potential PET-MAD choosing the steps (72 atoms): 1,396 s on 16 vCPUs (Intel Xeon).", "rev-vdW-DF2 relaxation of a slab in our DFT code (64 atoms): 33 s on 16 vCPUs (AMD EPYC).", "rev-vdW-DF2 single point on a slab in our DFT code, with a search for lower electronic states, 3 runs (64 to 72 atoms): 22 to 1,064 s each on 16 vCPUs (AMD EPYC, Intel Xeon).", "r²SCAN+rVV10 single point on a slab in our DFT code, with a search for lower electronic states, 2 runs (64 to 72 atoms): 210 to 523 s each on 16 vCPUs (AMD EPYC, Intel Xeon).", "optB88-vdW single point on a slab in our DFT code, with a search for lower electronic states, 2 runs (64 to 72 atoms): 73 to 99 s each on 16 vCPUs (AMD EPYC, Intel Xeon).", "RPBE single point on a slab in our DFT code, with a search for lower electronic states, 2 runs (64 to 72 atoms): 50 to 72 s each on 16 vCPUs (AMD EPYC, Intel Xeon).", "searches for saddles and their ends with a learned potential, and not DFT (72 atoms): 12 s on one shared H100.", "rev-vdW-DF2 force constants of an adsorbate by finite differences in our DFT code, 2 runs (72 atoms): 809 to 1,030 s each on 16 vCPUs (Intel Xeon)."]}